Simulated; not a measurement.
{"formula": "LiBa4Ga5Se12", "space_group": "P-42_1c", "property": "the gap in a hybrid made for molecules, with unscreened exchange at long range", "method": {"name": "a long-range corrected hybrid, starting from the crystal as relaxed in r²SCAN+rVV10", "program": "dft", "settings": {"hybrid": "CAM-B3LYP"}, "run_in": "CAM-B3LYP", "as_run": ["The DFT code calculated the crystal as relaxed in r²SCAN+rVV10, with no atom moved, in CAM-B3LYP, which has 19% exact exchange at short range and 65% at long range, with parameters fitted to molecules."], "in_general": "CAM-B3LYP (Yanai et al., 2004) and LC-ωPBE (Vydrov and Scuseria, 2006) lack a crystal's screening. Spin–orbit coupling and zero-point motion are left out. Allowing for those, in our tests CAM-B3LYP's gaps were 1 to 3 eV too wide in semiconductors and main-group oxides, and LC-ωPBE's 4 to 5, reaching 5 and 7 with partly filled d shells. CAM-B3LYP was within about 1 eV in alkali halides and alkaline-earth fluorides. The DFT code gives the levels and the moments. Our own scripts find the band edges, taking levels between the k-mesh's points from a like hybrid of shorter range."}, "notes": ["The DFT code calculated the crystal as relaxed in r²SCAN+rVV10, with no atom moved, in CAM-B3LYP, which has 19% exact exchange at short range and 65% at long range, with parameters fitted to molecules."], "structure": {"cell": {"a": 13.612, "c": 6.525}, "sites": [["Li", "2a", 0, 0, 0], ["Ba", "8e", 0.0209, 0.3062, 0.0498], ["Ga", "2b", 0, 0, 0.5], ["Ga", "8e", 0.1431, 0.7557, 0.5527], ["Se", "8e", 0.0136, 0.6418, 0.5485], ["Se", "8e", 0.095, 0.9032, 0.7355], ["Se", "8e", 0.197, 0.7938, 0.2099]], "relaxed_in": "r²SCAN+rVV10", "starting_structure": "a measured one from the Crystallography Open Database"}, "values": {"band_gap_by_CAM-B3LYP_in_eV": 5.56}, "notes_on_the_results": {"notes": ["Band gap (CAM-B3LYP): 5.56 eV, direct, at Γ. r²SCAN+rVV10's own gap is 2.43 eV, and direct."]}, "run_times": {"this_calculation": ["CAM-B3LYP single point (44 atoms, 4 k-points): 5.2 min on 32 vCPUs (AMD EPYC).", "The DFT code, double-range-separated hybrid single point with band energies (44 atoms, 4 k-points, bands at 6 k-points): 8.4 min on 32 vCPUs (AMD EPYC).", "Together these used 7.2 vCPU-hours."]}}